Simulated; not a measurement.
{"formula": "Hg2TeSe", "space_group": "R3m", "property": "electric field gradients and quadrupole couplings", "method": {"name": "r²SCAN+rVV10", "program": "dft", "known_error": "These runs use's own PAW data, which differ from the ground state's."}, "notes": ["The gradients are for atoms at rest. Vzz is the tensor's principal value of largest size. A coupling is the size of eQVzz/h, for the isotope's tabulated quadrupole moment Q (Stone, IAEA, INDC(NDS)-0833, 2021). A site's number counts its element's sites in the structure's order.", "Spin–orbit coupling is left out, which can move the gradients at and beside Hg and Te. In our tests it moved some heavy elements' by next to nothing, and Bi's in Bi₂Se₃ by over half."], "caution": "Some of these results are doubtful; see the notes after them.", "values": {"sites": {"Hg1": {"Vzz_1e21_V_per_m2": -1.42, "asymmetry": 0.0, "Vzz_axis": "along c (towards a neighbouring Se)", "isotope": "201Hg", "quadrupole_coupling_size_MHz": 13.3, "highest_NQR_line_MHz": 6.64}, "Hg2": {"Vzz_1e21_V_per_m2": -0.21, "asymmetry": 0.0, "Vzz_axis": "along c (towards a neighbouring Te)", "isotope": "201Hg", "quadrupole_coupling_size_MHz": 2.0, "highest_NQR_line_MHz": 1.0}, "Te": {"Vzz_1e21_V_per_m2": 7.07, "asymmetry": 0.0}, "Se": {"Vzz_1e21_V_per_m2": -3.15, "asymmetry": 0.0}}}, "structure": {"cell": {"a": 4.484, "c": 21.947}, "sites": [["Hg", "3a", 0, 0, 0], ["Hg", "3a", 0, 0, 0.4906], ["Te", "3a", 0, 0, 0.6192], ["Se", "3a", 0, 0, 0.1208]], "relaxed_in": "r²SCAN+rVV10", "starting_structure": "a calculated one from the Materials Project"}, "ground_state": {"method": "r²SCAN+rVV10", "program": "dft", "energy_above_hull_meV_per_atom": 28, "magnetic_order": "none"}, "notes_on_the_results": {"notes": ["At Te and Se, a coarser mesh of k-points may change the gradient by up to a quarter, or by 0.04 × 10²¹ V/m² where it is small.", "We haven't compared a gradient at Hg1 and Hg2 with measurement, so the known error doesn't cover it.", "The remaining notes are on the crystal's structure and ground state.", "Another structure of this formula, one from Alexandria in space group I-42d, lies 11 meV per atom below the crystal.", "The ground state's bands, in r²SCAN+rVV10, touch or overlap only slightly, and that functional can close a real gap."]}, "run_times": {"this_property": ["r²SCAN+rVV10 single point with electric field gradients (4 atoms, 8,788 k-points): 2.6 min on 4 vCPUs (Intel Xeon).", "r²SCAN+rVV10 single point with electric field gradients on a coarser k-mesh as a check (4 atoms, 2,916 k-points): 87 s on 4 vCPUs (Intel Xeon).", "Together these used 16 vCPU-minutes."]}}